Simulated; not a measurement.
{"series": "Core levels after adsorption of EtOH on metals with adsorbed O", "what_changes": "the metal, with its usual cover of O", "about": "These values are gathered from the members' own records, and the series may have further members that aren't given here. A pair of members is compared in the methods that have both. The methods disagree on it if two put it in opposite orders, each by more than any stated margin, and it's otherwise too close to tell if one is within that margin. Signs are counted likewise. A percentage is null where the mean size is within the margin. Agreement between methods doesn't show that they're right.", "quantities": [{"quantity": "O 1s binding energy from the Fermi level, in eV", "methods_and_checks": ["Plane-wave PAW DFT in VASP 6.6.1, as the difference of total energies with and without a core hole, corrected on a surface for the hole's periodic images. Each functional takes the same structure, which r²SCAN+rVV10 in our DFT code relaxed, mostly from a learned potential's proposal. Each element's binding energies are tied to one measured line, so the functionals' agreement on their size shows little, and it's their changes between members that test them. The runs have a frozen core, and on our test molecules r²SCAN's 2p shifts of Al, Si, P and S were on average 6 to 7% larger than all-electron PySCF's, by up to 0.6 eV, and some metals' were off by as large a share or more. A small shift whose initial- and final-state parts nearly cancel can be off by a larger one. A member with unlike atoms of an element gives the sort that its note names. Unless the quantity names an element, that atom can be of another element from one member to the next, as the one that binds comes first. Outside metals each face has its own zero, its vacuum level, so a change of binding energy between faces includes that of their potentials, and spectra wouldn't show it as it stands. Members can differ in their site and coverage, and their own records have the known errors."], "members": [{"member": "Mo(110), with half a layer of O in threefold hollows (2×1)", "note": "1s of O in EtOH, bonded to H and C, and to 2 Mo of the surface", "r²SCAN": 533.88, "RPBE": 533.83, "PBEsol": 533.88}, {"member": "Ru(0001), with a quarter layer of O in hcp hollows (2×2)", "note": "1s of O in EtOH, bonded to H and C, and to Ru of the surface", "r²SCAN": 533.07, "RPBE": 533.07, "PBEsol": 533.07}, {"member": "Ir(111), with a quarter layer of O in fcc hollows (2×2)", "note": "1s of O in EtOH, bonded to H and C, and to Ir of the surface", "r²SCAN": 532.67, "RPBE": 532.72, "PBEsol": 532.74}], "agreement": {"margin": 0.1, "all methods": {"on_each_member's_sign": {"agree": 3, "disagree": 0}, "on_each_pair's_order": {"agree": 3, "disagree": 0}}, "RPBE against r²SCAN": {"on_each_member's_sign": {"agree": 3, "disagree": 0}, "on_each_pair's_order": {"agree": 3, "disagree": 0}, "mean_difference": 0.0, "mean_absolute_difference_as_percent_of_the_mean_size": 0.0, "mean_absolute_difference_in_changes_between_members_as_percent_of_their_mean_size": 8.3}, "PBEsol against r²SCAN": {"on_each_member's_sign": {"agree": 3, "disagree": 0}, "on_each_pair's_order": {"agree": 3, "disagree": 0}, "mean_difference": 0.0233, "mean_absolute_difference_as_percent_of_the_mean_size": 0.0, "mean_absolute_difference_in_changes_between_members_as_percent_of_their_mean_size": 5.8}}}, {"quantity": "shift from free EtOH's O bonded to H and C, in eV", "methods_and_checks": ["Plane-wave PAW DFT in VASP 6.6.1, as the difference of total energies with and without a core hole, corrected on a surface for the hole's periodic images. Each functional takes the same structure, which r²SCAN+rVV10 in our DFT code relaxed, mostly from a learned potential's proposal. Each element's binding energies are tied to one measured line, so the functionals' agreement on their size shows little, and it's their changes between members that test them. The runs have a frozen core, and on our test molecules r²SCAN's 2p shifts of Al, Si, P and S were on average 6 to 7% larger than all-electron PySCF's, by up to 0.6 eV, and some metals' were off by as large a share or more. A small shift whose initial- and final-state parts nearly cancel can be off by a larger one. A member with unlike atoms of an element gives the sort that its note names. Unless the quantity names an element, that atom can be of another element from one member to the next, as the one that binds comes first. Outside metals each face has its own zero, its vacuum level, so a change of binding energy between faces includes that of their potentials, and spectra wouldn't show it as it stands. Members can differ in their site and coverage, and their own records have the known errors."], "members": [{"member": "Mo(110), with half a layer of O in threefold hollows (2×1)", "note": "1s of O in EtOH, bonded to H and C, and to 2 Mo of the surface; counted from free EtOH's O bonded to H and C", "r²SCAN": 0.21, "RPBE": 0.0, "PBEsol": 0.2}, {"member": "Ru(0001), with a quarter layer of O in hcp hollows (2×2)", "note": "1s of O in EtOH, bonded to H and C, and to Ru of the surface; counted from free EtOH's O bonded to H and C", "r²SCAN": -0.48, "RPBE": -0.64, "PBEsol": -0.46}, {"member": "Ir(111), with a quarter layer of O in fcc hollows (2×2)", "note": "1s of O in EtOH, bonded to H and C, and to Ir of the surface; counted from free EtOH's O bonded to H and C", "r²SCAN": -0.38, "RPBE": -0.54, "PBEsol": -0.36}], "agreement": {"margin": 0.1, "all methods": {"on_each_member's_sign": {"agree": 2, "disagree": 0, "too_close_to_tell": 1}, "on_each_pair's_order": {"agree": 2, "disagree": 0, "too_close_to_tell": 1}}, "RPBE against r²SCAN": {"on_each_member's_sign": {"agree": 2, "disagree": 0, "too_close_to_tell": 1}, "on_each_pair's_order": {"agree": 2, "disagree": 0, "too_close_to_tell": 1}, "mean_difference": -0.177, "mean_absolute_difference_as_percent_of_the_mean_size": 49.5, "mean_absolute_difference_in_changes_between_members_as_percent_of_their_mean_size": 7.2}, "PBEsol against r²SCAN": {"on_each_member's_sign": {"agree": 3, "disagree": 0}, "on_each_pair's_order": {"agree": 2, "disagree": 0, "too_close_to_tell": 1}, "mean_difference": 0.01, "mean_absolute_difference_as_percent_of_the_mean_size": 4.7, "mean_absolute_difference_in_changes_between_members_as_percent_of_their_mean_size": 4.3}}}, {"quantity": "C 1s binding energy from the Fermi level, in eV", "methods_and_checks": ["Plane-wave PAW DFT in VASP 6.6.1, as the difference of total energies with and without a core hole, corrected on a surface for the hole's periodic images. Each functional takes the same structure, which r²SCAN+rVV10 in our DFT code relaxed, mostly from a learned potential's proposal. Each element's binding energies are tied to one measured line, so the functionals' agreement on their size shows little, and it's their changes between members that test them. The runs have a frozen core, and on our test molecules r²SCAN's 2p shifts of Al, Si, P and S were on average 6 to 7% larger than all-electron PySCF's, by up to 0.6 eV, and some metals' were off by as large a share or more. A small shift whose initial- and final-state parts nearly cancel can be off by a larger one. A member with unlike atoms of an element gives the sort that its note names. Unless the quantity names an element, that atom can be of another element from one member to the next, as the one that binds comes first. Outside metals each face has its own zero, its vacuum level, so a change of binding energy between faces includes that of their potentials, and spectra wouldn't show it as it stands. Members can differ in their site and coverage, and their own records have the known errors."], "members": [{"member": "Mo(110), with half a layer of O in threefold hollows (2×1)", "note": "1s of C in EtOH, bonded to 2 H, O and C", "r²SCAN": 286.86, "RPBE": 286.77, "PBEsol": 286.72}, {"member": "Ru(0001), with a quarter layer of O in hcp hollows (2×2)", "note": "1s of C in EtOH, bonded to 2 H, O and C", "r²SCAN": 286.43, "RPBE": 286.4, "PBEsol": 286.32}, {"member": "Ir(111), with a quarter layer of O in fcc hollows (2×2)", "note": "1s of C in EtOH, bonded to 2 H, O and C", "r²SCAN": 286.03, "RPBE": 286.05, "PBEsol": 285.99}], "agreement": {"margin": 0.1, "all methods": {"on_each_member's_sign": {"agree": 3, "disagree": 0}, "on_each_pair's_order": {"agree": 3, "disagree": 0}}, "RPBE against r²SCAN": {"on_each_member's_sign": {"agree": 3, "disagree": 0}, "on_each_pair's_order": {"agree": 3, "disagree": 0}, "mean_difference": -0.0333, "mean_absolute_difference_as_percent_of_the_mean_size": 0.0, "mean_absolute_difference_in_changes_between_members_as_percent_of_their_mean_size": 13.3}, "PBEsol against r²SCAN": {"on_each_member's_sign": {"agree": 3, "disagree": 0}, "on_each_pair's_order": {"agree": 3, "disagree": 0}, "mean_difference": -0.0967, "mean_absolute_difference_as_percent_of_the_mean_size": 0.0, "mean_absolute_difference_in_changes_between_members_as_percent_of_their_mean_size": 12.0}}}, {"quantity": "shift from free EtOH's C bonded to 2 H, O and C, in eV", "methods_and_checks": ["Plane-wave PAW DFT in VASP 6.6.1, as the difference of total energies with and without a core hole, corrected on a surface for the hole's periodic images. Each functional takes the same structure, which r²SCAN+rVV10 in our DFT code relaxed, mostly from a learned potential's proposal. Each element's binding energies are tied to one measured line, so the functionals' agreement on their size shows little, and it's their changes between members that test them. The runs have a frozen core, and on our test molecules r²SCAN's 2p shifts of Al, Si, P and S were on average 6 to 7% larger than all-electron PySCF's, by up to 0.6 eV, and some metals' were off by as large a share or more. A small shift whose initial- and final-state parts nearly cancel can be off by a larger one. A member with unlike atoms of an element gives the sort that its note names. Unless the quantity names an element, that atom can be of another element from one member to the next, as the one that binds comes first. Outside metals each face has its own zero, its vacuum level, so a change of binding energy between faces includes that of their potentials, and spectra wouldn't show it as it stands. Members can differ in their site and coverage, and their own records have the known errors."], "members": [{"member": "Mo(110), with half a layer of O in threefold hollows (2×1)", "note": "1s of C in EtOH, bonded to 2 H, O and C; counted from free EtOH's C bonded to 2 H, O and C", "r²SCAN": -0.39, "RPBE": -0.59, "PBEsol": -0.48}, {"member": "Ru(0001), with a quarter layer of O in hcp hollows (2×2)", "note": "1s of C in EtOH, bonded to 2 H, O and C; counted from free EtOH's C bonded to 2 H, O and C", "r²SCAN": -0.7, "RPBE": -0.84, "PBEsol": -0.74}, {"member": "Ir(111), with a quarter layer of O in fcc hollows (2×2)", "note": "1s of C in EtOH, bonded to 2 H, O and C; counted from free EtOH's C bonded to 2 H, O and C", "r²SCAN": -0.6, "RPBE": -0.74, "PBEsol": -0.63}], "agreement": {"margin": 0.1, "all methods": {"on_each_member's_sign": {"agree": 3, "disagree": 0}, "on_each_pair's_order": {"agree": 2, "disagree": 0, "too_close_to_tell": 1}}, "RPBE against r²SCAN": {"on_each_member's_sign": {"agree": 3, "disagree": 0}, "on_each_pair's_order": {"agree": 2, "disagree": 0, "too_close_to_tell": 1}, "mean_difference": -0.16, "mean_absolute_difference_as_percent_of_the_mean_size": 28.4, "mean_absolute_difference_in_changes_between_members_as_percent_of_their_mean_size": 19.4}, "PBEsol against r²SCAN": {"on_each_member's_sign": {"agree": 3, "disagree": 0}, "on_each_pair's_order": {"agree": 2, "disagree": 0, "too_close_to_tell": 1}, "mean_difference": -0.0533, "mean_absolute_difference_as_percent_of_the_mean_size": 9.5, "mean_absolute_difference_in_changes_between_members_as_percent_of_their_mean_size": 19.4}}}, {"quantity": "shift from free EtOH's C bonded to 3 H and C, in eV", "methods_and_checks": ["Plane-wave PAW DFT in VASP 6.6.1, as the difference of total energies with and without a core hole, corrected on a surface for the hole's periodic images. Each functional takes the same structure, which r²SCAN+rVV10 in our DFT code relaxed, mostly from a learned potential's proposal. Each element's binding energies are tied to one measured line, so the functionals' agreement on their size shows little, and it's their changes between members that test them. The runs have a frozen core, and on our test molecules r²SCAN's 2p shifts of Al, Si, P and S were on average 6 to 7% larger than all-electron PySCF's, by up to 0.6 eV, and some metals' were off by as large a share or more. A small shift whose initial- and final-state parts nearly cancel can be off by a larger one. A member with unlike atoms of an element gives the sort that its note names. Unless the quantity names an element, that atom can be of another element from one member to the next, as the one that binds comes first. Outside metals each face has its own zero, its vacuum level, so a change of binding energy between faces includes that of their potentials, and spectra wouldn't show it as it stands. Members can differ in their site and coverage, and their own records have the known errors."], "members": [{"member": "Mo(110), with half a layer of O in threefold hollows (2×1)", "note": "1s of C in EtOH, bonded to 3 H and C; counted from free EtOH's C bonded to 3 H and C; its own record has a doubt. With a hole in every cell the work function is under 2 eV, so the species probably draws too many electrons.", "r²SCAN": 0.16, "RPBE": 0.07, "PBEsol": 0.14}, {"member": "Ru(0001), with a quarter layer of O in hcp hollows (2×2)", "note": "1s of C in EtOH, bonded to 3 H and C; counted from free EtOH's C bonded to 3 H and C; its own record has a doubt. With a hole in every cell the work function is under 2 eV, so the species probably draws too many electrons.", "r²SCAN": -0.48, "RPBE": -0.54, "PBEsol": -0.49}, {"member": "Ir(111), with a quarter layer of O in fcc hollows (2×2)", "note": "1s of C in EtOH, bonded to 3 H and C; counted from free EtOH's C bonded to 3 H and C", "r²SCAN": -0.65, "RPBE": -0.74, "PBEsol": -0.67}], "agreement": {"margin": 0.1, "all methods": {"on_each_member's_sign": {"agree": 2, "disagree": 0, "too_close_to_tell": 1}, "on_each_pair's_order": {"agree": 3, "disagree": 0}}, "RPBE against r²SCAN": {"on_each_member's_sign": {"agree": 2, "disagree": 0, "too_close_to_tell": 1}, "on_each_pair's_order": {"agree": 3, "disagree": 0}, "mean_difference": -0.08, "mean_absolute_difference_as_percent_of_the_mean_size": 18.6, "mean_absolute_difference_in_changes_between_members_as_percent_of_their_mean_size": 3.7}, "PBEsol against r²SCAN": {"on_each_member's_sign": {"agree": 3, "disagree": 0}, "on_each_pair's_order": {"agree": 3, "disagree": 0}, "mean_difference": -0.0167, "mean_absolute_difference_as_percent_of_the_mean_size": 3.9, "mean_absolute_difference_in_changes_between_members_as_percent_of_their_mean_size": 1.2}}}, {"quantity": "shift from the substrate's own line, of a surface atom that the species has changed, in eV", "methods_and_checks": ["Plane-wave PAW DFT in VASP 6.6.1, as the difference of total energies with and without a core hole, corrected on a surface for the hole's periodic images. Each functional takes the same structure, which r²SCAN+rVV10 in our DFT code relaxed, mostly from a learned potential's proposal. Each element's binding energies are tied to one measured line, so the functionals' agreement on their size shows little, and it's their changes between members that test them. The runs have a frozen core, and on our test molecules r²SCAN's 2p shifts of Al, Si, P and S were on average 6 to 7% larger than all-electron PySCF's, by up to 0.6 eV, and some metals' were off by as large a share or more. A small shift whose initial- and final-state parts nearly cancel can be off by a larger one. A member with unlike atoms of an element gives the sort that its note names. Unless the quantity names an element, that atom can be of another element from one member to the next, as the one that binds comes first. Outside metals each face has its own zero, its vacuum level, so a change of binding energy between faces includes that of their potentials, and spectra wouldn't show it as it stands. Members can differ in their site and coverage, and their own records have the known errors."], "members": [{"member": "Mo(110), with half a layer of O in threefold hollows (2×1)", "note": "3d5/2 of surface Mo bonded to O and 10 Mo, and to O of the species", "r²SCAN": 0.3, "RPBE": 0.24, "PBEsol": 0.25}, {"member": "Ru(0001), with a quarter layer of O in hcp hollows (2×2)", "note": "3d5/2 of surface Ru bonded to 9 Ru, and to O of the species", "r²SCAN": -0.29, "RPBE": -0.27, "PBEsol": -0.24}, {"member": "Ir(111), with a quarter layer of O in fcc hollows (2×2)", "note": "4f7/2 of surface Ir bonded to 9 Ir, and to O of the species", "r²SCAN": -0.36, "RPBE": -0.37, "PBEsol": -0.34}], "agreement": {"margin": 0.1, "all methods": {"on_each_member's_sign": {"agree": 3, "disagree": 0}, "on_each_pair's_order": {"agree": 2, "disagree": 0, "too_close_to_tell": 1}}, "RPBE against r²SCAN": {"on_each_member's_sign": {"agree": 3, "disagree": 0}, "on_each_pair's_order": {"agree": 2, "disagree": 0, "too_close_to_tell": 1}, "mean_difference": -0.0167, "mean_absolute_difference_as_percent_of_the_mean_size": 9.5, "mean_absolute_difference_in_changes_between_members_as_percent_of_their_mean_size": 12.1}, "PBEsol against r²SCAN": {"on_each_member's_sign": {"agree": 3, "disagree": 0}, "on_each_pair's_order": {"agree": 2, "disagree": 0, "too_close_to_tell": 1}, "mean_difference": 0.00667, "mean_absolute_difference_as_percent_of_the_mean_size": 12.6, "mean_absolute_difference_in_changes_between_members_as_percent_of_their_mean_size": 15.2}}}]}